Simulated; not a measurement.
{"material": "amorphous Si₆₁B₃₉ oxynitride with 32% N", "nominal_atomic_percent": {"B": 15.26, "N": 19.48, "O": 41.4, "Si": 23.87}, "how_its_cells_were_made": "The learned potential PET-MAD-S 1.6 cooled 6 melts of about 98 atoms (starting temperature 3800 to 4500 K) at 110 to 120 K/ps, with its pressure corrected to DFT's, to 45% of their starting temperature, and then to 300 K in a few ps. VASP, in r²SCAN+rVV10 without spin, then relaxed each glass's atoms and volume at 0 K. Springs kept the hot anions from pairing. So fast a quench leaves more disorder than a real glass has, and the composition may really crystallise or unmix.", "caution": "Some of these results are doubtful; see the notes after them.", "cell": "Number 4 of 6. One cell's values scatter about the glass's.", "atoms_in_the_cell": {"B": 15, "N": 19, "O": 40, "Si": 23}, "structure": {"method": "A learned potential's quench, last relaxed in r²SCAN+rVV10 by our DFT code.", "cubic_cell_side_angstrom": 10.885, "positions_angstrom": {"B": [[4.32, 5.04, 2.84], [2.34, 3.68, 1.93], [8.02, 3.92, 10.77], [2.47, 7.98, 5.44], [4.02, 6.56, 4.72], [3.52, 9.03, 3.49], [0.61, 0.5, 9.95], [0.55, 2.81, 0.44], [9.65, 4.64, 9.1], [9.8, 2.89, 7.23], [6.71, 1.98, 10.2], [5.11, 0.63, 9.44], [8.31, 9.3, 6.5], [1.88, 7.14, 1.1], [6.99, 10.38, 0.01]], "N": [[9.01, 3.58, 6.27], [0.12, 10.11, 10.52], [3.11, 6.8, 0.62], [3.61, 4.36, 1.75], [4.38, 4.04, 7.62], [3.53, 7.95, 4.44], [8.2, 10.0, 10.2], [7.81, 4.55, 1.21], [5.53, 5.72, 0.02], [9.18, 10.12, 5.66], [4.34, 1.12, 8.48], [1.64, 0.08, 8.98], [0.11, 1.75, 10.44], [10.19, 3.39, 0.97], [6.15, 0.57, 10.31], [9.83, 4.17, 3.56], [7.95, 2.42, 10.7], [6.56, 2.28, 6.97], [0.9, 7.84, 1.55]], "O": [[3.66, 5.5, 3.92], [7.31, 3.52, 4.56], [1.66, 3.63, 3.12], [5.63, 5.38, 2.69], [1.82, 3.05, 0.82], [1.79, 9.05, 5.89], [6.74, 5.04, 6.83], [3.15, 4.5, 9.96], [0.85, 4.48, 5.54], [5.06, 6.57, 8.37], [1.21, 7.94, 9.07], [4.76, 6.33, 5.84], [0.84, 6.09, 3.54], [10.25, 1.59, 6.95], [10.44, 5.74, 9.4], [10.81, 6.63, 7.03], [8.19, 8.07, 5.86], [7.66, 9.56, 7.66], [2.78, 9.36, 10.73], [8.39, 4.64, 9.68], [4.01, 8.91, 2.17], [5.9, 2.9, 9.59], [9.78, 6.15, 1.85], [7.06, 7.23, 1.65], [9.3, 0.54, 1.24], [7.24, 7.53, 9.45], [2.95, 10.24, 3.92], [2.2, 2.59, 8.25], [9.36, 1.65, 4.41], [7.7, 9.04, 3.51], [1.87, 5.14, 7.86], [6.71, 9.86, 1.23], [10.12, 3.56, 8.4], [9.17, 8.8, 1.41], [10.13, 8.06, 3.83], [2.22, 6.73, 5.91], [0.63, 0.34, 4.93], [2.72, 0.57, 6.45], [9.6, 8.21, 8.73], [5.07, 8.32, 10.5]], "Si": [[7.27, 3.59, 6.26], [9.39, 4.58, 1.94], [6.57, 5.7, 1.41], [9.47, 1.91, 0.39], [3.88, 5.25, 0.29], [8.91, 3.2, 4.61], [9.54, 10.02, 0.42], [10.8, 7.11, 2.68], [8.14, 8.8, 9.0], [8.9, 8.79, 4.57], [0.59, 4.55, 3.94], [2.05, 10.54, 5.27], [2.65, 1.05, 8.01], [2.89, 4.05, 8.43], [5.75, 7.0, 9.77], [1.48, 9.4, 9.77], [10.05, 0.71, 5.55], [7.63, 8.69, 1.95], [1.16, 5.71, 6.54], [3.81, 8.41, 0.64], [5.38, 2.66, 8.01], [10.75, 7.11, 8.59], [5.23, 5.5, 7.14]]}}, "density": {"method": "The volume that VASP's r²SCAN+rVV10 gave after the learned potential's quench.", "known_error": "It was 4% from the measured density (root mean square) in 45 oxide glasses and dense films.", "g_per_cm3": 2.21}, "thermal_conductivity": {"method": "Calculated by the harmonic theory of Allen and Feldman, in r²SCAN+rVV10 without spin, by our plane-wave PAW DFT code. That relaxed the cell's atoms again at its volume, to 0.003 eV/Å, and found its force constants by perturbation theory, at 500 eV and Γ. They were interpolated to 4×4×4 wavevectors, with the long-ranged forces of the Born charges. A mode's diffusivity sums its couplings to the others by the heat flux, and we gave that sum's delta function a Gaussian's standard deviation of 1.9 meV, which is four spacings of the lower half of the modes. The modes have Bose–Einstein statistics, and the structure is frozen at every temperature. Anharmonicity, the long free paths of sound waves, any electrons' heat and a film's interfaces are left out.", "known_error": "It usually reads low, and it failed its check on films. For about 55 bulk oxide glasses at room temperature, it gave a median 0.8 of the measured value, and 0.65 to 1.1 for eight in ten. About a quarter of those were measured as diffusivities, which we multiplied by our own heat capacities. For 19 oxide and nitride films the median was 0.8 too, but that range was 0.5 to 1.6, and it predicted the changes between one laboratory's films no better than assuming none. In–Zn and In–Ga–Zn oxides read 0.45 to 0.75, and no oxide of Hf or Zr could be checked. Other temperatures are nearly unchecked, and the cold values can be much lower still, as Si₃N₄'s was at 100 K.", "at_300_k_w_per_m_k": 0.909, "along_x_y_and_z_at_300_k_w_per_m_k": [0.892, 0.913, 0.922], "by_temperature_w_per_m_k": {"100 K": 0.404, "150 K": 0.591, "200 K": 0.728, "250 K": 0.83, "300 K": 0.909, "400 K": 1.02, "500 K": 1.09, "600 K": 1.14}}, "dielectric_response": {"method": "Perturbation theory in r²SCAN+rVV10 by our DFT code, on a shifted 2×2×2 mesh, with the ions' part from the harmonic modes at Γ. One soft mode can dominate that part in a cell.", "known_error": "These weren't themselves checked against measurements. In 356 oxide cells both constants were a median 2% above those of a method in VASP, whose static constant erred by about 25% against measured oxides. That one was 1.6 to 1.8 times too high for five of nine films with much La or Zr, and only 0.4 to 0.6 of the four highest measured constants, those of Nb₂O₅, SrTa₂O₆, LaLuO₃ and a bismuth borate.", "electronic_dielectric_constant": 2.53, "static_dielectric_constant": 4.37, "mean_born_charges_e": {"B": 2.07, "N": -1.95, "O": -1.69, "Si": 3.21}}, "notes_on_the_results": {"caution": ["In this cell, as last relaxed in r²SCAN+rVV10 by our DFT code, boron has only two neighbours within 2 Å at 2 of 15 sites. The learned potential's fast quench often leaves such atoms, which a real glass needn't have. In r²SCAN+rVV10, cells with them typically have a harmonic mode at 1,800 to 2,100 cm⁻¹, which cells without them lack."]}, "run_times": ["r²SCAN+rVV10 relaxation, perturbation theory with a field and Allen–Feldman sums in our DFT code (97 atoms): 336 s on 16 vCPUs (AMD EPYC)."]}